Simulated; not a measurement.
{"formula": "CsScIn2I6", "space_group": "R3", "property": "electric field gradients and quadrupole couplings", "method": {"name": "r²SCAN+rVV10", "program": "dft", "known_error": "In our tests on 74 crystals, 83 quadrupole couplings of various elements lay typically 10% from the measured ones, and within 25% four times in five, though small ones can be far off."}, "notes": ["The gradients are for atoms at rest. Vzz is the tensor's principal value of largest size. A coupling is the size of eQVzz/h, for the isotope's tabulated quadrupole moment Q (Stone, IAEA, INDC(NDS)-0833, 2021). A site's number counts its element's sites in the structure's order.", "Spin–orbit coupling is left out, which can move the gradients at and beside In and I. In our tests it moved some heavy elements' by next to nothing, and Bi's in Bi₂Se₃ by over half.", "The remaining notes are on the crystal's structure and ground state.", "The gap of a halide in r²SCAN+rVV10 is typically 25 to 35% too narrow, by our tests."], "values": {"sites": {"Cs": {"Vzz_1e21_V_per_m2": 0.79, "asymmetry": 0.0, "isotope": "133Cs", "quadrupole_coupling_size_MHz": 0.066, "highest_NQR_line_MHz": 0.014}, "Sc": {"Vzz_1e21_V_per_m2": -0.21, "asymmetry": 0.0, "isotope": "45Sc", "quadrupole_coupling_size_MHz": 1.12, "highest_NQR_line_MHz": 0.24}, "In1": {"Vzz_1e21_V_per_m2": -1.17, "asymmetry": 0.0, "isotope": "115In", "quadrupole_coupling_size_MHz": 21.8, "highest_NQR_line_MHz": 3.63}, "In2": {"Vzz_1e21_V_per_m2": 0.21, "asymmetry": 0.0, "isotope": "115In", "quadrupole_coupling_size_MHz": 3.83, "highest_NQR_line_MHz": 0.639}, "I1": {"Vzz_1e21_V_per_m2": -17.8, "asymmetry": 0.41, "Vzz_axis": "at 89° to its shortest bond (to Sc)", "isotope": "127I", "quadrupole_coupling_size_MHz": 296, "highest_NQR_line_MHz": 86.2}, "I2": {"Vzz_1e21_V_per_m2": 20.0, "asymmetry": 0.77, "Vzz_axis": "towards a neighbouring Sc", "isotope": "127I", "quadrupole_coupling_size_MHz": 333, "highest_NQR_line_MHz": 91.5}}}, "structure": {"cell": {"a": 8.29, "c": 22.859}, "sites": [["Cs", "3a", 0, 0, 0], ["Sc", "3a", 0, 0, 0.4889], ["In", "3a", 0, 0, 0.3029], ["In", "3a", 0, 0, 0.8241], ["I", "9b", 0.0534, 0.7475, 0.4116], ["I", "9b", 0.0592, 0.3704, 0.2266]], "relaxed_in": "r²SCAN+rVV10", "starting_structure": "a calculated one from the Alexandria database"}, "ground_state": {"method": "r²SCAN+rVV10", "program": "dft", "energy_above_hull_meV_per_atom": 89, "magnetic_order": "none"}, "notes_on_the_results": {"notes": ["By Löwdin's projections, I1's p orbital along the axis of Vzz holds 1.86 electrons, and the two across it 1.72 each on average; I2's p orbital along the axis of Vzz holds 1.68 electrons, and the two across it 1.82 each on average. These counts move charge from anions to cations, so they compare only between sites with like neighbours, and to about 0.03 electron. In our tests an imbalance of under 0.2 electron followed the gradient poorly."]}, "run_times": {"this_property": ["r²SCAN+rVV10 single point with electric field gradients (10 atoms, 98 k-points): 55 s on 4 vCPUs (Intel Xeon).", "r²SCAN+rVV10 single point (10 atoms, 98 k-points): 89 s on 4 vCPUs (Intel Xeon).", "Together these used 9.6 vCPU-minutes."]}}